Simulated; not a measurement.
{"formula": "Ba4In2Te2Se5", "space_group": "P4/mbm", "property": "point defect", "of": {"defect": "Mg on In's site"}, "method": {"name": "HSE06 supercell at one k-point, with the atoms held where r²SCAN+rVV10 left them after a search in PBEsol, and corrected for its size", "program": "VASP 6.6.1, with our DFT code for the band gap and the permittivities, and pydefect 0.10.1 for the correction", "known_error": "Only two deep acceptors' levels were checked, which were 0.06 and 0.13 eV deeper than measured; it binds localised holes less deeply than our study in r²SCAN, by up to 2 eV in the widest gaps."}, "notes": ["Charges from +1 to −1 were calculated, in a supercell of 52 atoms whose images lie 12.2 Å apart. There, at one mean-value k-point, away from Γ, VASP relaxed ten defect structures with PBEsol, and then, with r²SCAN+rVV10, the best at each charge that the defect held. A relaxation stops, often at its first step in the second functional, once it is predicted to gain under 4 meV more in the first or 8 meV in the second, and that gain is counted. One that runs out of steps may have up to 50 meV left. The size correction (after Kumagai and Oba) uses a static permittivity of 13.3 to 14.2 by axis.", "This Mg has no valence electron left to give once the defect's charge is −1, so at +1 the further holes are on the host's atoms. Only the nearest neighbours are listed, so longer bonds may be left out.", "The remaining notes are on the crystal's structure and ground state.", "The gap in r²SCAN+rVV10 is typically 20 to 30% too narrow, by our tests.", "With spin–orbit coupling a gap in r²SCAN+rVV10 is usually too narrow, so it needn't be nearer the real one than the gap without."], "caution": "Some of these results are doubtful; see the notes after them.", "values": {"host_band_gap_eV": 2.67, "stable_charges": null, "transition_levels": [{"charges": "+1/-1", "above_valence_band_eV": null, "below_conduction_band_eV": null}]}, "structure": {"cell": {"a": 8.605, "c": 11.338}, "sites": [["Ba", "4e", 0, 0, 0.2867], ["Ba", "4g", 0.155, 0.655, 0], ["In", "4f", 0, 0.5, 0.345], ["Te", "4h", 0.1815, 0.6815, 0.5], ["Se", "2a", 0, 0, 0], ["Se", "8k", 0.3408, 0.8408, 0.1977]], "relaxed_in": "r²SCAN+rVV10", "starting_structure": "a calculated one from the Materials Project"}, "ground_state": {"method": "r²SCAN+rVV10", "program": "our DFT code", "energy_above_hull_meV_per_atom": 0, "magnetic_order": "none"}, "notes_on_the_results": {"notes": ["VASP then ran HSE06 on four of the defect's structures and on the perfect cell, with the atoms held. Those are the states that were stable in r²SCAN or might become so, and the hybrid hasn't tested any other charge. The valence-band top is the perfect cell's highest level, moved by r²SCAN's step from its k-point to the true top, and the gap of 2.7 eV is HSE06's by our DFT code. These values leave out spin–orbit coupling, which narrows the ground state's gap by 0.14 eV.", "As the Fermi level rises through the gap, the defect's charge seems to go from +1 to −1. (+1/−1) isn't settled: at a charge of 0, the study in r²SCAN, with self-interaction taken out, traps its hole, and the hybrid binds it less than that study does, and by under 0.6 eV if at all, on a structure from that study. Whatever that state's energy, the charges +1 and −1 cross 0.19 eV above the valence-band top and 2.47 eV below the conduction-band bottom, so the acceptor level is at least that deep. The charge of +1 may not be stable at all, since the state at a charge of 0 may lie lower.", "Counting from the valence-band top, the study from r²SCAN+rVV10's energies, in the same gap, has (0/−1) at 0.41 eV. That study's energy at a charge of 0 isn't plain r²SCAN's, whose self-interaction tends to spread a carrier. The trapped hole's energy is taken from its orbital, as calculated in the same structure without that carrier.", "At a charge of −1, it has 2 Se at 2.51 Å and 2 Te at 2.84 Å, where In had 2 Se at 2.56 Å and 2 Te at 2.82 Å. At a charge of +1, it has 2 Se at 2.54 Å, 2 Te at 2.70 Å and 1 In at 3.09 Å, where In had 2 Se at 2.56 Å and 2 Te at 2.82 Å, and lies 0.5 Å off the site, and 2 Se atoms have moved 0.7 Å off their sites, and two Se have formed a bond of 2.48 Å.", "With self-interaction taken out, the study in r²SCAN traps a hole 0.41 eV from the valence-band top, at a charge of 0. Methods can differ by half an eV or more on such a carrier, even on one structure.", "These further numbers aren't settled. A state at a charge of 0 isn't counted, since a carrier is bound less than in r²SCAN with its self-interaction taken out. If it is counted, then by HSE06's own states, at +1, 0 and −1, the metastable (0/−1) lies 0.17 eV above the valence-band top.", "No starting structure put a second hole into the first one's distortion, so a state with two may lie lower than any here, which would deepen its level or add one.", "HSE06 often makes so wide a gap too narrow, by a few tenths of an eV or, in the widest, by over 2 eV, so levels may lie further from one edge or both than is given, and one just inside the true gap may be missed.", "The remaining notes are on the crystal's structure and ground state.", "The ground state's band edges weren't searched for again with spin–orbit coupling, so its gap with that may be too wide."]}, "run_times": {"this_property": ["Our DFT code, r²SCAN single point, 2 runs (26 atoms): 15 s (18 k-points) and 37 s (54 k-points) on 4 vCPUs (Intel Xeon 6975P-C).", "Our DFT code, r²SCAN single point with band energies, 3 runs (26 atoms, 18 k-points): from 27 s (bands at 4 k-points) to 97 s (bands at 16 k-points) on 4 vCPUs, summing to 2.8 min.", "Our DFT code, r²SCAN single point with band energies (26 atoms, 18 k-points, bands at 25 k-points): 4 s on one H100 GPU.", "Our DFT code, HSE06 single point with band energies (26 atoms, 18 k-points, bands at 3 k-points): 3.9 min on 32 vCPUs (AMD EPYC).", "Our DFT code, r²SCAN single point with band energies (26 atoms, 32 k-points, bands at 4 k-points): 33 s on 4 vCPUs (Intel Xeon 6975P-C).", "Our DFT code, r²SCAN DFPT Γ-point phonons, permittivity and Born charges with their ground state (26 atoms, 36 k-points, further k-points of its own for the field's response): 2.1 min on 16 vCPUs (AMD EPYC).", "pydefect, finite-size charge corrections, 19 runs: 2 to 3 s each on 4 vCPUs, summing to 39 s.", "Its runs, timed or not, include those on the perfect crystal, and the semilocal search for the defect's structures."]}}